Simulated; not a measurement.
{"formula": "SnGe3Br8", "space_group": "R-3m", "property": "relaxed structure and formation energy", "method": {"name": "r²SCAN+rVV10", "program": "dft", "known_error": "On layered crystals in our tests, it missed measured formation enthalpies by 0.08 eV per atom and volumes by 1.9% on average. Its competing phases and elements may have used any of our builds. Put on one zero, their energies agreed within 0.13 meV per atom in nine of ten, but about one magnetic run in fifty ended in another state."}, "notes": ["A learned potential took the relaxation's first steps, and DFT finished it. No distortion of lower symmetry was looked for, except any that an order of spins or orbitals brings, so the crystal may be unstable against one.", "The values with spin–orbit coupling rest on a further run, with no atom moved. All the others leave it out.", "The hull is built from a list of measured and predicted phases of these elements, in the same method. Most of those were relaxed by a learned potential and then loosely by DFT, which in a few left the potential's cell as it was.", "A label such as Br1 counts that element's sites, in the structure's order.", "Our list of phases has no other structure of this formula, so none was compared.", "The gap of a halide in r²SCAN+rVV10 is typically 25 to 35% too narrow, by our tests."], "structure": {"cell": {"a": 8.143, "c": 19.095}, "sites": [["Sn", "3a", 0, 0, 0], ["Ge", "9e", 0.5, 0, 0], ["Br", "6c", 0, 0, 0.25], ["Br", "18h", 0.1585, 0.8415, 0.581]], "relaxed_in": "r²SCAN+rVV10", "before_relaxation": {"source": "a calculated one from the Alexandria database", "space_group": "C2/m", "cell": {"a": 14.363, "b": 8.295, "c": 8.651, "beta": 124.56}, "sites": [["Sn", "2a", 0, 0, 0], ["Ge", "2b", 0, 0.5, 0], ["Ge", "4e", 0.25, 0.25, 0], ["Br", "4i", 0.2533, 0, 0.2295], ["Br", "4i", 0.2575, 0, 0.7783], ["Br", "8j", 0.009, 0.2624, 0.7705]]}}, "values": {"formation_energy_eV_per_atom": -0.598, "energy_above_hull_meV_per_atom": 32, "cohesive_energy_eV_per_atom": 2.89, "band_gap_eV": 2.12, "gap_is_direct": false, "least_direct_gap_eV": 2.25, "density_g_per_cm3": 4.43, "volume_Å3_per_atom": 30.46, "magnetic_order": "none", "formation_energy_with_spin_orbit_eV_per_atom": -0.593, "band_gap_with_spin_orbit_eV": 2.1, "least_direct_gap_with_spin_orbit_eV": 2.21, "dimensions_of_bonding": 2, "is_polar": false, "nearest_neighbours_Å": {"Ge–Br": 2.82, "Sn–Br": 2.96}, "neighbours": {"Sn": "6 Br at 2.96 Å [SnBr₆ octahedron]", "Ge": "6 Br (4 at 2.82 and 2 at 2.84 Å) [GeBr₆ octahedron, angles 87 to 93°]", "Br1": "3 Ge at 2.84 Å", "Br2": "2 Ge at 2.82 Å and 1 Sn at 2.96 Å"}, "lowest_mixture_of_other_formulas": [{"formula": "GeBr2", "space_group": "P2_1/c", "share_of_atoms": 0.75, "formation_energy_eV_per_atom": -0.563, "structure_is_from": "the Materials Project"}, {"formula": "SnBr2", "space_group": "Pnma", "share_of_atoms": 0.25, "formation_energy_eV_per_atom": -0.832, "structure_is_from": "the Materials Project"}], "energy_above_that_mixture_meV_per_atom": 32}, "notes_on_the_results": {"notes": ["The crystal's relaxation began in space group C2/m with 12 atoms in the primitive cell, and ended within 0.03 Å of the higher symmetry of space group R-3m.", "Through its 6 Br, Sn shares edges with 6 Ge. Through its 6 Br, Ge shares edges with 2 Sn and 4 Ge.", "The strongest bonds, judged by their lengths, form layers, and the shortest contact between those is Br–Br at 3.82 Å.", "The formation energy is relative to grey Sn, diamond Ge and solid Br₂.", "No moments survive from a start with parallel spins.", "The band gap is indirect, from a point near k = (0.2, 0.4, 1) to the zone-boundary point k = (0, 0, 1.5). The least direct gap lies at the zone-boundary point k = (0, 0, 1.5). Here k is in the reciprocal axes of the conventional cell."]}, "run_times": {"relaxation_and_ground_state": ["The learned potential PET-MAD, first guess at the structure, which DFT may not use (12 atoms): 15 s on 4 vCPUs (Intel Xeon).", "r²SCAN+rVV10 single point, 2 runs (12 atoms): 4 s (16 k-points) and 15 s (3×3×3 k-mesh, spin-polarised) on 4 vCPUs (Intel Xeon).", "r²SCAN+rVV10 relaxation, 2 runs (12 atoms): 7 s (5×5×5 k-mesh, 2 steps) and 11 s (3×3×3 k-mesh, 7 steps) on 16 vCPUs (Intel Xeon).", "r²SCAN+rVV10 single point with band energies (12 atoms, 3×3×3 k-mesh, bands at 43 k-points): 5 s on 16 vCPUs (Intel Xeon).", "r²SCAN+rVV10 single point with band energies (12 atoms, 3×3×3 k-mesh, bands at 25 k-points): 10 s on 4 vCPUs (Intel Xeon).", "r²SCAN+rVV10+SOC single point with band energies (12 atoms, 16 k-points, bands at 10 k-points): 11 s on 16 vCPUs (Intel Xeon).", "Together these used 12 vCPU-minutes."]}}